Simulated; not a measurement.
{"formula": "Cu2InGaSe4", "space_group": "I-4", "property": "surface energy and band edges", "of": {"face": "(1 1 0)", "terminations": ["CuInSe2, with Se at 1.89 Å beneath it as cut", "Se, with CuGa at 0.12 Å beneath it as cut"]}, "method": {"name": "r²SCAN on a slab, with HSE06 for the band edges that are marked so", "program": "dft", "known_error": "In our tests on ten faces, ionisation energies were on average 0.4 eV off in HSE06 and 0.8 in r²SCAN, and up to 1.1 and 1.7 too low (MgO), and seven faces' affinities 0.3 and 0.4 eV off on average, and up to 0.9 and 1.2; the surface energy is untested."}, "notes": ["The cut breaks 4.4 Cu–Se (2.41 to 2.43 Å), 2.2 Ga–Se (2.44 Å) and 2.2 In–Se (2.61 Å) bonds per nm², for the two new faces together.", "The slab's two sides differ, so its energy and stress are their means, and any pair of numbers is in the order of the terminations.", "The slab is bare and stoichiometric. A learned potential (PET-OMat) chose its cut and starting positions, from which r²SCAN relaxed it, with its middle held. A reconstruction may have been missed.", "The remaining notes are on the crystal's structure and ground state.", "r²SCAN puts Cu's and Ag's filled d levels too high, so such a compound's gap is typically 0.6 to 1.1 eV too narrow, and can close."], "structure": {"cell": {"a": 5.702, "c": 11.402}, "sites": [["Cu", "2a", 0, 0, 0], ["Cu", "2c", 0, 0.5, 0.25], ["In", "2b", 0, 0, 0.5], ["Ga", "2d", 0, 0.5, 0.75], ["Se", "8g", 0.2337, 0.2356, 0.1309]], "relaxed_in": "r²SCAN", "starting_structure": "a calculated one from the Materials Project", "slab": {"atoms": 40, "thickness_A": 20.2, "surface_cell": {"a": 6.98, "b": 6.98, "gamma": 109.5}}}, "values": {"mean_surface_energy_J_per_m2": 0.42, "ionisation_energy_eV": [5.05, 5.09], "electron_affinity_eV": [4.74, 4.78], "ionisation_energy_hse06_eV": [5.63, 5.66], "electron_affinity_hse06_eV": [4.55, 4.58], "mean_tensile_surface_stress_averaged_over_directions_N_per_m": 0.4, "outer_atoms_move_out_from_slab_middle_A": [{"Se": {"least": -0.04, "greatest": 0.35}, "Cu": -0.61, "In": -0.6}, {"Se": 0.01}]}, "ground_state": {"method": "r²SCAN", "program": "dft", "energy_above_hull_meV_per_atom": 4, "magnetic_order": "none"}, "run_times": {"this_property": ["The learned potential PET-OMat, first guess at the structure, which DFT may not use (8 atoms): 11 s on 4 vCPUs (AMD EPYC).", "The learned potential PET-OMat, screening and relaxations of candidate slabs, 4 runs (at most 128 atoms): from 63 s (1 face) to 6.0 min (14 faces) on 16 vCPUs, summing to 9.6 min.", "r²SCAN single point, 26 runs: from 22 s (48 atoms, 3 k-points, cell with vacuum) to 16 min (144 atoms, 20 k-points, cell with vacuum) on 16 vCPUs (AMD EPYC), summing to 74 min.", "r²SCAN single point, 7 runs: from 27 s (8 atoms, 225 k-points) to 55 s (24 atoms, 9 k-points, cell with vacuum) on 4 vCPUs (AMD EPYC), summing to 4.7 min.", "r²SCAN relaxation in a fixed cell, 10 runs (cell with vacuum): from 40 s (24 atoms, 16 k-points, 5 steps) to 9.7 min (96 atoms, 14 k-points, 6 steps) on 16 vCPUs, summing to 25 min.", "r²SCAN relaxation in a fixed cell (144 atoms, 14 k-points, cell with vacuum, 7 steps): 10 min on 32 vCPUs (AMD EPYC).", "r²SCAN single point with band energies, 5 runs (cell with vacuum): from 78 s (32 atoms, 25 k-points, bands at 29 k-points) to 25 min (144 atoms, 20 k-points, bands at 14 k-points) on 16 vCPUs, summing to 36 min.", "r²SCAN single point with band energies, 2 runs (8 atoms, bands at 1 k-point): 11 s (75 k-points) and 12 s (5×5×5 k-mesh) on 4 vCPUs (AMD EPYC).", "HSE06 single point (8 atoms, 75 k-points): 21 s on 16 vCPUs (AMD EPYC).", "HSE06 single point, 4 runs (cell with vacuum): from 8.1 min (24 atoms, 9 k-points) to 42 min (48 atoms, 3 k-points) on 16 vCPUs (AMD EPYC), summing to 68 min.", "Together these used 63 vCPU-hours.", "These runs were for 6 cuts of its faces together."]}}